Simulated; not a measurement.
{"formula": "TiMnNiAl", "space_group": "F-43m", "property": "lattice thermal conductivity", "of": {"temperature_K": 600}, "method": {"name": "the phonons' Boltzmann equation with three-phonon, four-phonon and isotope scattering but none by electrons, and wave-like tunnelling between branches, on forces from r²SCAN", "program": "The DFT code, phono3py 4.13 and FourPhonon 1.3, with our own scripts for the force constants", "known_error": "In our test of r²SCAN near 300 K on 44 crystals that are bonded in three dimensions, it lay typically 13% above single crystals' measured values and 50% above polycrystals', and one in ten was off by a factor of 2. None of those was a metal or a magnet, or held hydrogen."}, "notes": ["The conductivity is a mean over directions, for the perfect lattice as it is at 0 K, whether or not that survives to this temperature.", "The force constants were fitted to the forces in 84 randomly displaced supercells, without the long-range forces of Born charges, which need a gap.", "In r²SCAN the crystal has no gap, or one of under 0.1 eV. Heat that electrons carry, which is most of a good metal's, is left out, and so is their scattering of phonons. In our test, InAs, InSb and black phosphorus, whose calculated gaps are under 0.1 eV, came within 13% of their measured conductivities. Cu, TiC and θ-TaN came within 15% of the lattice's part in published calculations that have that scattering, but W was 4 times as high. Al was about 2 to 3.5 times as high as published even without it. TiN, HfN, TaC and NbC, which were checked for their high values, were 4 to 9 times as high as published lattice parts.", "The strongest bonds set the cubic forces' share, which says little of a loosely held atom.", "The carriers' medians are weighted by the heat that each mode carries, and that of the free path needn't be the product of the other two. These medians follow whichever modes still carry the heat, so more scattering can raise them.", "Branches are counted from the lowest at each wavevector.", "The phonons' mesh has 3,375 wavevectors, and a listed mode's share of the heat is that of all its equivalent wavevectors together. The modes nearest Γ also stand for the longer waves that the mesh misses, so their shares, and those of the lowest frequencies, depend on the mesh.", "Tunnelling between branches is in the conductivity, and is left out of the shares of the heat and of the medians.", "The grains' walls are taken to scatter every phonon.", "The crystal is taken as perfectly ordered, and any mixing of its elements on one kind of site, as in a solid solution, would usually lower the conductivity, and greatly if their masses differ widely.", "The heat capacity and the diffusivity too are the vibrations' alone.", "The supercells' electrons are smeared by 0.2 eV, which weakens any anomaly that comes from the Fermi surface.", "Wavevectors q are in the reciprocal axes of the conventional cell."], "caution": "The crystal's structure or ground state is in some doubt; see the notes after the results.", "structure": {"cell": {"a": 5.836}, "sites": [["Ti", "4a", 0, 0, 0], ["Mn", "4c", 0.25, 0.25, 0.25], ["Ni", "4d", 0.75, 0.75, 0.75], ["Al", "4b", 0.5, 0.5, 0.5]], "relaxed_in": "r²SCAN", "starting_structure": "a calculated one from the Open Quantum Materials Database"}, "values": {"conductivity_W_per_m_K": 19, "isotopically_pure_conductivity_W_per_m_K": 21, "conductivity_in_100_nm_grains_W_per_m_K": 14, "frequency_below_which_heat_is_carried_in_100_nm_grains_cm-1": {"50%": 170, "90%": 269}, "percent_of_heat_by_the_lowest_three_branches_in_100_nm_grains": 66, "lattice_thermal_diffusivity_mm2_per_s": 5.9, "isochoric_heat_capacity_MJ_per_m3_K": 3.22, "heat_carriers": {"median_free_path_nm": 17, "median_speed_km_per_s": 3.6, "median_lifetime_ps": 6.2, "percent_of_heat_capacity_that_carries_half_the_heat": 5.0}, "frequency_below_which_heat_is_carried_cm-1": {"50%": 157, "90%": 262}, "percent_of_heat_by_frequency_cm-1": {"0 to 50": 11, "50 to 100": 17, "100 to 150": 18, "150 to 200": 23, "200 to 250": 16, "250 to 300": 14, "over 300": 2}, "percent_of_heat_by_branch": {"1": 21, "2": 23, "3": 29, "4": 5, "5": 4, "6": 5, "7 to 12": 15}, "modes_that_carry_the_most_heat": [{"branch": 3, "at": "q = (1/15, 1/15, 1/15)", "equivalent_wavevectors": 8, "frequency_cm-1": 49, "speed_km_per_s": 7.3, "lifetime_ps": 41, "percent_of_heat": 4.1}, {"branch": 3, "at": "q = (1/5, 1/15, 1/15)", "equivalent_wavevectors": 24, "frequency_cm-1": 90, "speed_km_per_s": 6.8, "lifetime_ps": 11, "percent_of_heat": 2.1}, {"branch": 3, "at": "q = (2/15, 0, 0)", "equivalent_wavevectors": 6, "frequency_cm-1": 55, "speed_km_per_s": 7.0, "lifetime_ps": 31, "percent_of_heat": 2.0}, {"branch": 3, "at": "q = (1/3, 1/5, 1/15)", "equivalent_wavevectors": 48, "frequency_cm-1": 154, "speed_km_per_s": 5.7, "lifetime_ps": 7.5, "percent_of_heat": 1.8}, {"branch": 2, "at": "q = (1/15, 1/15, 1/15)", "equivalent_wavevectors": 8, "frequency_cm-1": 28, "speed_km_per_s": 4.2, "lifetime_ps": 49, "percent_of_heat": 1.7}, {"branch": 1, "at": "q = (1/15, 1/15, 1/15)", "equivalent_wavevectors": 8, "frequency_cm-1": 28, "speed_km_per_s": 4.2, "lifetime_ps": 49, "percent_of_heat": 1.7}, {"branch": 3, "at": "q = (2/15, 2/15, 0)", "equivalent_wavevectors": 12, "frequency_cm-1": 78, "speed_km_per_s": 7.0, "lifetime_ps": 13, "percent_of_heat": 1.4}, {"branch": 2, "at": "q = (1/5, 1/15, 1/15)", "equivalent_wavevectors": 24, "frequency_cm-1": 55, "speed_km_per_s": 4.3, "lifetime_ps": 17, "percent_of_heat": 1.4}], "heat_capacity_weighted_anharmonic_linewidth_percent_of_frequency": 0.61, "cubic_forces_at_classical_thermal_displacements_percent_of_harmonic": 14, "four_phonon_percent_of_heat_carrying_phonons_scattering": 10, "tunnelling_percent_of_conductivity": 1}, "ground_state": {"method": "r²SCAN", "program": "dft", "energy_above_hull_meV_per_atom": 78, "magnetic_order": "none"}, "notes_on_the_results": {"notes": ["The conductivity would be 15% higher without four-phonon scattering, and 2% lower in the relaxation-time approximation.", "Our own correction for the longest sound waves, which phono3py's mesh samples poorly, gives 6% of the conductivity.", "By the fitted force constants, the lowest optical mode at Γ is 257 cm⁻¹, with 66% of its kinetic energy on Ni and 25% on Mn; and the lowest mode of the waves that double the cell, at L, is 174 cm⁻¹, moving the atoms mostly across the wavevector, with 61% of its kinetic energy on Ni and 31% on Ti. A mode can be low because its atoms are heavy, so these shares needn't show which atom is held most loosely.", "A separate calculation of its harmonic spectrum, by frozen waves, found no imaginary mode at its own wavevectors.", "The remaining notes are on the crystal's structure and ground state.", "The ground state's bands, in r²SCAN, touch or overlap only slightly, and that functional can close a real gap."]}, "run_times": {"this_property": ["Drawing of randomly displaced supercells: 1 s on 4 vCPUs (AMD EPYC).", "r²SCAN single point, 82 runs: from 12 s (16 atoms, 5×5×5 k-mesh) to 50 s (32 atoms, 120 k-points) on 16 vCPUs (AMD EPYC), summing to 28 min.", "r²SCAN single point, 6 runs (16 atoms, 96 k-points): 30 to 34 s each on 4 vCPUs (AMD EPYC), summing to 3.3 min.", "phono3py and FourPhonon, phonon Boltzmann transport with three-phonon scattering and randomly sampled four-phonon processes, after a fit of force constants to given forces (4 atoms, 3,375 three-phonon q-points): 1.9 min on 16 vCPUs (AMD EPYC).", "Together these used 8.1 vCPU-hours."]}}